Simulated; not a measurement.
{"film": "Ni", "face": "Ni(111)", "precursor": "Ni(EtCp)2", "co_reactants": ["CH3CH2OH"], "abbreviations": {"EtCpH": "1-ethylcyclopentadiene, C7H10", "EtCp": "ethylcyclopentadienyl, C7H9"}, "about": "A calculated cycle of thermal atomic layer deposition (ALD), in growth on one face of the film itself, so it says nothing of nucleation on another material. Its values are calculated, and use a measurement only where they say so. The precursor and the process may never have been tried, and volatility wasn't calculated. * marks an adsorbed species, (g) a gas and (s) a solid. Formulas show which atoms are joined, and no multiple bonds.", "caveat": "In rev-vdW-DF2's tests of this slab with Cl, CO and an adatom, a finer k-mesh than the energies' moved an energy of adsorption by up to 0.01 eV (0.8%), a wider cell (where the site was the same) by 0.007 eV (0.4%), and more held layers by 0.01 eV (0.6%), where the percentages are of those energies' mean size. r²SCAN+rVV10 makes the clean slab a stronger magnet than rev-vdW-DF2 does (0.81 μB an atom against 0.65), and can stand apart on it: counted from CH₄ and H₂, it puts a C atom 0.48 eV higher, against at most 0.13 on the pure metals without spin.", "series": ["Thermal ALD on Ni(111) with CH3CH2OH, in which the metal's precursor changes", "Thermal ALD on Ni(111) from Ni(EtCp)2, in which the co-reactant changes", "Thermal ALD from Ni(EtCp)2 and CH3CH2OH, in which the film or its face changes"], "conditions": "Ni(EtCp)2 at 10 Pa for 2 s, then CH3CH2OH at 100 Pa for 10 s, each followed by 5 s in vacuum.", "method": {"slab": "The slab was cut from the crystal at rev-vdW-DF2's lattice (a = 3.497 Å), and is 6.1 Å thick, with its lowest 50% of atoms held. It's a magnet in rev-vdW-DF2, with up to 0.7 μB on an atom, and the learned potentials that proposed its structures take no spin.", "dft": "Plane-wave PAW DFT in our DFT code. Each adsorbed fragment and each step was calculated alone on a slab about 11 to 14 Å wide. Learned potentials proposed poses and paths, and rev-vdW-DF2 gave the structures and the adsorbates' harmonic vibrations. r²SCAN+rVV10, optB88-vdW and RPBE are single points on those. optB88-vdW is close kin to rev-vdW-DF2, so their agreement shows little. RPBE has no dispersion, and can leave a molecule unbound on those structures, which acts as a false barrier to its landing, so its kinetics means little for bulky precursors.", "network": "The steps were listed by rule: the loss of each ligand, the scissions of small fragments, chosen transfers of H and of ligands, and the ways to volatile products. A step outside that list may be faster. A metal complex or silane that any of our cycles doses is taken only in the pose in which it lands, even where a step makes it on the face. Some have a form that is lower by 0.2 to about 2 eV, so such a step can be far too slow. A larger ligand breaks down only by the one or two routes that a rough search with the learned potential PET-MAD found easiest, and takes H in one order. That choice matters: for one Ru precursor, adding other cycles' carbon fragments cut the growth 7 to 600 times, and the precursor's own deposition thousands of times.", "rates": "Harmonic transition-state theory, on the adsorbates' own modes less a saddle's lowest, with those under 50 cm⁻¹ raised to that, and ideal gases with their full entropy. There's no tunnelling, and equivalent paths count once. Diffusion and a molecule's landing in its adsorbed state are assumed to have no barrier. An atom joins or leaves a solid, with no barrier, as a bare adatom. On a flat face a lone one usually lies well above the solid, so the last ligand may leave more easily at a real step or island. A metal atom can also do so with one of the face's O, as at a kink, and in a further run with one halogen. Either can give etching, which may or may not be real. Where DFT's layers of a compound film's own elements, or of Al or Zn, gather into islands, atoms also pass straight between those and the solids, which can speed etching as well as growth, though a step's values are a lone adatom's. Other atoms first have to leave theirs.", "simulation": "Our own mean-field rate equations, with 15 sites a nm² and nothing fitted to measurements, ran from the clean face for up to 100 cycles. Residues can go on building up for thousands, so even a growth that isn't marked as still changing may later fall, or stop. By-products never return, one with a metal, Si or B but no C or H leaves no faster than its vapour pressure in that functional allows (where it isn't also a reactant, and the calculated solids and 100 Pa of O2 can make it up; RPBE's is often many powers of ten above the others', and can give false etching), and the face keeps its structure. In a cycle, residues stay on top and block the face, and a solid that their chemical potentials favour is only noted. The precursor was also run by itself, on the steps that all its cycles on this face share, and once more with its metal's carbides, nitrides, oxides and phosphides free to grow and one atomic layer of the film within reach. Any carbon of its own can also become graphite, with no barrier, in a third such run, and in no other. In those three its own O, and its N except on a nitride, are crowded as its other fragments are. No other solid has a surface of its own, so the model can miss the growth of an oxide that ends a real window. The cycles ended sooner only where they repeated exactly, or were very slow to integrate. Any others are marked as still changing if their deposit varied by over 5% plus 0.005 atoms a nm² in the last 30, unless they swing. A swing's mean can depend on the time steps. Bare foreign adatoms that are under 1e-20 a site name no solid, unless the face also holds islands of them, or bare carbon chains.", "crowding": "A fragment's binding weakens as in DFT's layers of it, or of one with the same two or more atoms other than H, and steeply beyond the densest, which a small cell can make too sharp for a large ligand. Any other, and NH3, is raised by the layer's spreading pressure times its van der Waals footprint, and if it's volatile by at most its binding. Any attraction in DFT's layers is left out, unless single atoms gather into islands. A gas with a calculated vapour pressure counts as volatile above 1e-4 Pa, a sharp switch that can itself start or stop the growth. Only this cycle's own layers lend their curves, so another cycle on this face may crowd the same fragment differently. A molecule that may lie on top of the layer takes almost no room, so one that evaporates slowly can pile up past a layer. A metal complex's saddle is raised as its reactants are, and any other by the mean of its two sides. There are no hydrogen bonds between unlike species, so NH3 and H2O are hindered too much. In 5678 of our rev-vdW-DF2 calculations of a fragment or a saddle in a layer of another, made after this rule was chosen, the mean rise was 0.52 eV, and 0.80 eV by this rule, whose mean error was 0.50 eV (77% of the rises' mean size). 40% of those layers were of O, CO, Cl or F, and 75% on pure metals. A full layer can jam, since a step's products need their whole size in it, which can give a false lack of growth. Growth can be very sensitive to those sizes: making one residue 7% smaller cut one cycle's a hundredfold, and giving fragments that differ only in H their own sizes, in place of one, moved some onsets by over 200 K, in several functionals alike. The model also assumes that H crowds only H, that bare metal atoms crowd only each other, that a co-reactant's own O, N, halogen, Si, B, Al or Zn species crowd only each other (but for O beside a halide or oxide precursor), and that all the rest crowd each other. In DFT's layers those groups do crowd each other. The assumption stands in for a real layer's defects and for reactions on top of it, so the groups' amounts can add up to more than a real face holds. One further run has a single group. Where a layer was calculated in two cells, and its lone fragment binds more strongly in the wider one than in the narrower, that gain is left out, as is any smaller repulsion."}, "checks_against_measurements": ["This model missed our pass mark against published processes (70% of each outcome right, and temperatures within 50 K, better than guessing their median and 75% in order). So did an earlier version, whose cases guided its changes. It ran at its own doses, on flat faces, and is fitted to no case, but wasn't built blind to any. Growth counted, self-limited or not, at any temperature that the paper tried, unless one foreign solid stayed favoured. The figures are rev-vdW-DF2's. Its new cases are too few for a pass. Of 6 processes that grew the metal, it grew it in 3, but all of those are just old cases with one more dose. In 6 that grew an oxide or a nitride, it grew no metal, but nothing else either. For 7 precursors, its temperatures of decomposition were a mean 219 K from the published ones (42% of the absolute temperature; +162 K with its sign), or 120 K (23%; +40 K) if their carbon can become graphite, against 85 K for guessing their median. Many of the published ones are only upper bounds, and one is disputed. On the old cases, which are no test of the changes, it grew the metal in 19 of the 24 that did (RPBE in 4, and rev-vdW-DF2 in 2 if every adsorbate crowds every other), and wrongly in 3 of the 11 that didn't. It was off by 78 K (16%; +58 K) in 18 lowest reported temperatures of growth, against 47 K for guessing, and by 267 K (50%; +255 K) in 8 of decomposition, or 126 K (24%; +37 K) with graphite, against 86 K. Temperatures outside 50 to 650 °C count as those ends, and without graphite 9 of the 15 precursors didn't decompose below 650 °C. Most of the processes that grew the metal burn the ligands of Ru, Rh or Ir, and none confirms the model's growth from a chloride, or of a silicide or an aluminide.", "The model also missed our pass mark on published processes for Co, Cu, Ni, Pt, W and four nitrides, with no silicide or aluminide among them. They were listed beforehand, but the model was then changed after runs on closely related cycles, and a few weren't calculated. In rev-vdW-DF2 it grew the metal in 13 of 15 that did (7 if every adsorbate crowds every other, and 4 in RPBE), though two of those were only a Cu precursor's own decomposition. The count stayed at 13 until more of nitrogen's steps were added, which made it 14, but that came after these results had been seen, so the gain is no test. It grew the metal in just 2 of 12 more that had been set aside as poorer tests. It grew a conducting nitride in 2 of 10 that did, and only from 450 °C. Of 28 that gave an oxide, another nitride or nothing, it wrongly grew the conductor in 11 (4 with that crowding), and nothing in 14. With O₂ or O₃ as the only co-reactant, all 12 processes of Co, Cu, Ni and W really gave oxides, but it gave the metal in 7. It was off by a mean 122 K (23% of the absolute temperature; +89 K with its sign) in 11 lowest reported temperatures of growth, most of all on the nitrides, against 79 K for guessing their median. In 11 temperatures of decomposition, many only bounds and none on Cu or Ni, it was off by 264 K (51%; +264 K), or 135 K (26%; +84 K) with graphite, against 66 K. Those figures count as 650 °C the 2 that didn't grow below that, and the 7 that didn't decompose (1 with graphite).", "Against the tabulated enthalpies of 26 whole reactions of 12 precursors (halides, carbonyls and RuO₄), for each molecule of precursor, the mean absolute error was 1.57 eV (47% of the mean size) in rev-vdW-DF2, 1.59 (47%) in r²SCAN+rVV10, 1.94 (57%) in optB88-vdW and 1.76 (52%) in RPBE. Every one was too far uphill in every method, so the methods' spread doesn't show this error. VASP repeated three of them in all but RPBE, and was a further 0.05 to 0.36 eV uphill (2% to 13% of the error). In rev-vdW-DF2, 93 differences between them of over 0.3 eV (5.1 on average) were 15% off, and 95% had the right sign. So rev-vdW-DF2 missed our pass mark (0.5 eV and 15%). For 3 that burn two precursors' ligands, the mean absolute error was 5.53 eV (8.9% of the mean size) in rev-vdW-DF2, 4.46 (7.1%) in r²SCAN+rVV10, 5.67 (9.1%) in optB88-vdW and 4.88 (7.8%) in RPBE. So rev-vdW-DF2 missed our pass mark (the same).", "Against 15 barriers of small molecules on Ru, Rh, Ir and NiAl, derived from measurements (three are those of functionals that match molecular beams, one of them RPBE), the mean absolute error was 0.41 eV (46% of the mean size) in rev-vdW-DF2, 0.50 (55%) in r²SCAN+rVV10, 0.35 (39%) in optB88-vdW and 0.16 (18%) in RPBE. On average rev-vdW-DF2 put the 7 from the gas 0.56 eV (77%) too low, the 5 splittings on the surface 0.29 eV (31%) too low and the 3 recombinations 0.28 eV (22%) too high. In rev-vdW-DF2, 29 differences between them of over 0.2 eV (0.87 on average) were 58% off, and 86% had the right sign. So rev-vdW-DF2 missed our pass mark (0.2 eV and 25%, with differences under 50% off and 85% right in sign). RPBE met it. Trends between faces are barely tested. No measured case had a halogen, a precursor or a large ligand, or was on Mo or a silicide.", "Against 9 binding energies of H, O and small molecules on Ru, Rh and Ir, derived from measurements, the mean absolute error was 0.33 eV (29% of the mean size) in rev-vdW-DF2, 0.49 (43%) in r²SCAN+rVV10, 0.33 (29%) in optB88-vdW and 0.29 (25%) in RPBE. In rev-vdW-DF2, all of them were too strong. RPBE's error is mostly that of NH₃ and two alkanes, which it binds too weakly or not at all. In rev-vdW-DF2, 7 differences between them of over 0.2 eV (0.61 on average) were 25% off, and 100% had the right sign. So rev-vdW-DF2 missed our pass mark (0.2 eV and 25%, with differences under 50% off and 85% right in sign). Trends between faces are barely tested. No measured case had a halogen, a precursor or a large ligand, or was on Mo or a compound."], "this_network": {"fragments": 70, "steps": {"with a saddle": 96, "with an estimated top": 3}, "layers": 11}, "how_steps_are_given": "Each functional's list is the reaction energy and the barrier (electronic, in eV), and log10 of the rate constant per second at 200, 300 and 400 °C. All are for the bare face, and count from reactants that lie apart, so crowding changes them. A rate is the constant times each reactant's coverage, and a landing's is for one site at its dose's pressure. The bonds and the prefactor are rev-vdW-DF2's, and the prefactor goes with the electronic barrier at 300 °C. The lists of fastest steps rank only scissions, chosen transfers and desorption, and not additions or most other reverse steps, which may be faster.", "cycle": {"simulation": "rev-vdW-DF2's at 400 °C", "outcome": "no growth of Ni, with solid C favoured", "route": "A closed route for one unit of film, which doesn't run at any useful rate. It's pieced together from the commonest steps in any of that simulation's cycles, with a preference for taking up a co-reactant and for ordinary by-products.", "net": {"reaction": "Ni(EtCp)2(g) + 5 CH3CH2OH(g) → Ni(s) + 5 CH3CHO(g) + 7 C2H4(g)", "electronic energy, and free energy at 200, 300 and 400 °C with each gas at 1 bar, in eV": {"rev-vdW-DF2": [5.77, 0.15, -0.85, -1.83], "r²SCAN+rVV10": [6.83, 1.21, 0.22, -0.77], "optB88-vdW": [5.35, -0.26, -1.26, -2.25], "RPBE": [3.84, -1.78, -2.77, -3.76]}, "agreement": "The functionals disagree on the sign at 300 °C, where they differ by up to 2.99 eV, or 235% of its mean size.", "by_other_methods": {"about": "Enthalpy at 298 K, partly from measurement. The gases and the solid's free atoms are in each method, in Gaussians, with rev-vdW-DF2's vibrations. The atoms condense by their elements' measured enthalpies of sublimation (CRC Handbook, 2000), and a compound forms from its elements in rev-vdW-DF2. It has no spin–orbit coupling, whose lowering of a heavy atom would put deposition further downhill. No rate or simulation uses it. Against the tabulated enthalpies of 12 reductions of gaseous halides and oxides by H₂, the mean absolute error was 0.46 eV (20% of the mean size) in ωB97M-V, 0.55 (23%) in ωB97M(2) and 0.35 (15%) in CCSD(T). So ωB97M-V missed our pass mark (0.5 eV and 15%). On the 26 reactions by which the slabs' methods were checked, the mean absolute error was 0.72 eV (21% of the mean size) in ωB97M-V, 0.85 (25%) in ωB97M(2) and 0.32 (9.4%) in CCSD(T). On the 3 that burn ligands, the mean absolute error was 1.68 eV (2.7% of the mean size) in ωB97M-V, 1.68 (2.7%) in ωB97M(2) and 0.32 (2.1%) in CCSD(T) (on the 1 that gave a value). No scored case had Rh or Ir. The double hybrid ωB97M(2) can break down on Ni and Co complexes: it gives 4.0 eV for Ni(CO)4 → Ni + 4 CO, over twice CCSD(T)'s 1.9. No scored case had Co.", "enthalpy_at_25_°C_eV": {"ωB97M-V": 5.19, "ωB97M(2)": 6.21}}}, "doses": [{"dose": "Ni(EtCp)2", "sum": "Ni(EtCp)2(g) + 10 CCHCHCHC* → Ni(s) + 10 CCHCCHC* + 7 C2H4(g)", "steps": [{"step": "Ni(EtCp)2(g) → Ni(EtCp)2*", "rev-vdW-DF2": [-2.01, 0.0, 3.7, 3.7, 3.6], "r²SCAN+rVV10": [-1.93, 0.0, 3.7, 3.7, 3.6], "optB88-vdW": [-2.01, 0.0, 3.7, 3.7, 3.6], "RPBE": [0.13, 0.13, -4.0, -3.6, -3.4]}, {"step": "Ni(EtCp)2* → Ni(cyclo[C(CHCH3)CHCHCHCH])(EtCp)* + H*", "rev-vdW-DF2": [-1.76, 0.45, 9.6, 10.2, 10.7], "r²SCAN+rVV10": [-1.85, 0.47, 9.5, 10.1, 10.6], "optB88-vdW": [-1.5, 0.59, 8.2, 9.1, 9.7], "RPBE": [-0.08, 0.79, 6.1, 7.3, 8.2], "bonds_at_the_saddle": "C–H 1.46 Å", "log10_prefactor": 14.2}, {"step": "Ni(cyclo[C(CHCH3)CHCHCHCH])(EtCp)* → Ni(EtCp)* + cyclo[C(CHCH3)CHCHCHCH]*", "rev-vdW-DF2": [-0.31, 8.8, 9.6, 10.2], "r²SCAN+rVV10": [-0.16, 0.47, 7.8, 8.8, 9.5], "optB88-vdW": [-0.51, 0.21, 10.7, 11.1, 11.5], "RPBE": [-1.31, 0.09, 11.9, 12.1, 12.3], "bonds_at_the_saddle": "Ni–C 2.59 Å", "log10_prefactor": 13.0}, {"step": "Ni(EtCp)* → Ni* + (EtCp)*", "note": "Its top is the highest of several saddles.", "rev-vdW-DF2": [0.25, 0.63, 6.3, 7.3, 8.1], "r²SCAN+rVV10": [0.35, 0.67, 5.9, 6.9, 7.7], "optB88-vdW": [0.36, 0.71, 5.4, 6.6, 7.4], "RPBE": [0.85, 1.39, -1.8, 0.6, 2.4], "bonds_at_the_saddle": "Ni–C 2.78 Å", "log10_prefactor": 12.9}, {"step": "(EtCp)* → cyclo[C(CHCH3)CHCHCHCH]* + H*", "rev-vdW-DF2": [-0.3, 0.35, 10.4, 10.8, 11.1], "r²SCAN+rVV10": [-0.27, 0.36, 10.3, 10.7, 11.0], "optB88-vdW": [-0.25, 0.43, 9.5, 10.1, 10.5], "RPBE": [0.04, 0.65, 7.2, 8.2, 8.8], "bonds_at_the_saddle": "C–H 1.45 Å", "log10_prefactor": 13.9}, {"step": "cyclo[C(CHCH3)CHCHCHCH]* → cyclo[C(CHCH2)CHCHCHCH]* + H*", "times": "2", "rev-vdW-DF2": [-0.19, 0.54, 8.6, 9.3, 9.9], "r²SCAN+rVV10": [0.45, 9.5, 10.1, 10.6], "optB88-vdW": [-0.06, 0.68, 7.0, 8.1, 8.8], "RPBE": [0.11, 0.76, 6.2, 7.4, 8.2], "bonds_at_the_saddle": "C–H 1.42 Å", "log10_prefactor": 14.1}, {"step": "cyclo[C(CHCH2)CHCHCHCH]* → cyclo[C(CHCH)CHCHCHCH]* + H*", "times": "2", "rev-vdW-DF2": [-0.01, 0.61, 7.6, 8.6, 9.3], "r²SCAN+rVV10": [-0.03, 0.65, 7.2, 8.2, 8.9], "optB88-vdW": [0.05, 0.68, 6.9, 8.0, 8.7], "RPBE": [0.09, 0.71, 6.6, 7.7, 8.5], "bonds_at_the_saddle": "C–H 1.73 Å", "log10_prefactor": 14.0}, {"step": "cyclo[C(CHCH)CHCHCHCH]* → cyclo[C(CHC)CHCHCHCH]* + H*", "times": "2", "rev-vdW-DF2": [-0.04, 0.58, 8.1, 9.0, 9.6], "r²SCAN+rVV10": [0.05, 0.62, 7.6, 8.6, 9.3], "optB88-vdW": [-0.01, 0.61, 7.7, 8.7, 9.4], "RPBE": [0.02, 0.64, 7.4, 8.4, 9.2], "bonds_at_the_saddle": "C–H 1.77 Å", "log10_prefactor": 14.1}, {"step": "cyclo[C(CHC)CHCHCHCH]* → CHCHCHCHCCHC*", "times": "2", "rev-vdW-DF2": [0.61, 0.86, 4.5, 6.0, 7.1], "r²SCAN+rVV10": [0.55, 0.95, 3.5, 5.2, 6.4], "optB88-vdW": [0.67, 0.94, 3.7, 5.4, 6.5], "RPBE": [0.71, 0.96, 3.5, 5.2, 6.4], "bonds_at_the_saddle": "C–C 2.02 Å", "log10_prefactor": 13.6}, {"step": "CHCHCHCHCCHC* → CCHCHCHCCHC* + H*", "times": "2", "rev-vdW-DF2": [-0.1, 0.5, 8.9, 9.7, 10.3], "r²SCAN+rVV10": [-0.09, 0.49, 8.9, 9.7, 10.3], "optB88-vdW": [-0.1, 0.52, 8.6, 9.5, 10.1], "RPBE": [-0.09, 0.53, 8.5, 9.4, 10.0], "bonds_at_the_saddle": "C–H 1.70 Å", "log10_prefactor": 14.1}, {"step": "CCHCHCHCCHC* → CCHCHCHC* + CHC*", "times": "2", "rev-vdW-DF2": [-0.25, 0.89, 4.8, 6.4, 7.5], "r²SCAN+rVV10": [-0.1, 1.02, 3.4, 5.2, 6.5], "optB88-vdW": [-0.3, 0.86, 5.1, 6.7, 7.7], "RPBE": [-0.55, 0.64, 7.4, 8.5, 9.3], "bonds_at_the_saddle": "C–C 1.98 Å", "log10_prefactor": 14.2}, {"step": "CCHCHCHC* → CCHCCHC* + H*", "times": "12", "rev-vdW-DF2": [0.67, 1.23, 1.3, 3.4, 4.8], "r²SCAN+rVV10": [0.57, 1.12, 2.5, 4.3, 5.6], "optB88-vdW": [0.84, 1.42, -0.7, 1.6, 3.3], "RPBE": [1.11, 1.68, -3.4, -0.6, 1.4], "bonds_at_the_saddle": "C–H 1.69 Å", "log10_prefactor": 14.2}, {"step": "CCHCCHC* → CCHC* + CHC*", "times": "2", "rev-vdW-DF2": [0.48, 1.47, -1.6, 1.1, 3.0], "r²SCAN+rVV10": [0.52, 1.54, -2.3, 0.5, 2.5], "optB88-vdW": [0.52, 1.48, -1.6, 1.1, 2.9], "RPBE": [0.51, 1.53, -2.2, 0.6, 2.6], "bonds_at_the_saddle": "C–C 2.15 Å", "log10_prefactor": 14.0}, {"step": "CCHC* → CHC* + C*", "times": "2", "rev-vdW-DF2": [0.23, 1.26, 0.3, 2.6, 4.2], "r²SCAN+rVV10": [0.21, 1.19, 1.1, 3.3, 4.8], "optB88-vdW": [0.25, 1.28, 0.1, 2.5, 4.1], "RPBE": [0.34, 1.33, -0.3, 2.1, 3.8], "bonds_at_the_saddle": "C–C 2.03 Å", "log10_prefactor": 13.8}, {"step": "2 C* → C2*", "rev-vdW-DF2": [-0.36, 1.11, 1.7, 3.7, 5.2], "r²SCAN+rVV10": [-0.66, 1.13, 1.5, 3.5, 5.0], "optB88-vdW": [-0.37, 1.12, 1.6, 3.6, 5.1], "RPBE": [-0.51, 1.05, 2.4, 4.3, 5.6], "bonds_at_the_saddle": "C–C 2.00 Å", "log10_prefactor": 13.5}, {"step": "C2* + H* → CHC*", "rev-vdW-DF2": [-0.51, 0.79, 5.5, 6.9, 7.9], "r²SCAN+rVV10": [-0.42, 0.86, 4.7, 6.3, 7.4], "optB88-vdW": [-0.53, 0.82, 5.1, 6.6, 7.6], "RPBE": [-0.57, 0.78, 5.6, 7.0, 7.9], "bonds_at_the_saddle": "C–H 1.46 Å", "log10_prefactor": 13.8}, {"step": "CHC* + H* → C2H2*", "times": "7", "rev-vdW-DF2": [-0.31, 0.82, 5.1, 6.6, 7.7], "r²SCAN+rVV10": [-0.29, 0.84, 4.9, 6.5, 7.6], "optB88-vdW": [-0.34, 0.83, 4.9, 6.5, 7.6], "RPBE": [-0.39, 0.85, 4.8, 6.3, 7.5], "bonds_at_the_saddle": "C–H 1.77 Å", "log10_prefactor": 13.8}, {"step": "C2H2* + H* → CH2CH*", "times": "7", "rev-vdW-DF2": [0.68, 0.93, 3.0, 4.7, 6.0], "r²SCAN+rVV10": [0.66, 0.91, 3.1, 4.8, 6.0], "optB88-vdW": [0.59, 0.93, 3.0, 4.7, 6.0], "RPBE": [0.53, 0.88, 3.4, 5.1, 6.3], "bonds_at_the_saddle": "C–H 1.27 Å", "log10_prefactor": 12.9}, {"step": "CH2CH* + H* → C2H4*", "times": "7", "rev-vdW-DF2": [-0.02, 0.58, 7.2, 8.3, 9.1], "r²SCAN+rVV10": [-0.04, 0.58, 7.2, 8.4, 9.1], "optB88-vdW": [-0.08, 0.58, 7.1, 8.3, 9.1], "RPBE": [-0.13, 0.57, 7.3, 8.4, 9.2], "bonds_at_the_saddle": "C–H 1.75 Å", "log10_prefactor": 13.4}, {"step": "C2H4* → C2H4(g)", "times": "7", "rev-vdW-DF2": [1.1, 1.1, 5.0, 7.0, 8.3], "r²SCAN+rVV10": [1.29, 1.29, 3.0, 5.3, 6.9], "optB88-vdW": [1.01, 1.01, 5.9, 7.8, 9.0], "RPBE": [0.24, 0.24, 13.0, 13.1, 13.1], "log10_prefactor": 16.7}, {"step": "Ni* → Ni(s)", "reaction_energy_eV": {"rev-vdW-DF2": -1.17, "r²SCAN+rVV10": -1.26, "optB88-vdW": -1.11, "RPBE": -1.05}}]}, {"dose": "CH3CH2OH", "sum": "5 CH3CH2OH(g) + 10 CCHCCHC* → 10 CCHCHCHC* + 5 CH3CHO(g)", "steps": [{"step": "CH3CH2OH(g) → CH3CH2OH*", "times": "5", "rev-vdW-DF2": [-0.65, 0.0, 5.1, 5.0, 5.0], "r²SCAN+rVV10": [-0.83, 0.0, 5.1, 5.0, 5.0], "optB88-vdW": [-0.73, 0.0, 5.1, 5.0, 5.0], "RPBE": [0.07, 0.07, 0.4, 0.8, 1.0]}, {"step": "CH3CH2OH* → CH3CH2O* + H*", "times": "5", "rev-vdW-DF2": [-0.64, 0.85, 5.8, 7.0, 7.9], "r²SCAN+rVV10": [-0.87, 0.93, 5.0, 6.3, 7.3], "optB88-vdW": [-0.61, 0.89, 5.4, 6.7, 7.6], "RPBE": [-0.35, 0.97, 4.5, 6.0, 7.0], "bonds_at_the_saddle": "O–H 1.51 Å", "log10_prefactor": 14.5}, {"step": "CH3CH2O* → CH3CHO* + H*", "times": "5", "rev-vdW-DF2": [0.22, 0.86, 5.6, 7.0, 7.9], "r²SCAN+rVV10": [0.37, 0.98, 4.4, 5.9, 7.0], "optB88-vdW": [0.29, 0.95, 4.7, 6.2, 7.2], "RPBE": [0.42, 1.0, 4.1, 5.7, 6.8], "bonds_at_the_saddle": "C–H 1.54 Å", "log10_prefactor": 14.5}, {"step": "CCHCCHC* + H* → CCHCHCHC*", "times": "10", "rev-vdW-DF2": [-0.67, 0.56, 7.3, 8.4, 9.1], "r²SCAN+rVV10": [-0.57, 0.55, 7.4, 8.4, 9.2], "optB88-vdW": [-0.84, 0.58, 7.1, 8.2, 8.9], "RPBE": [-1.11, 0.56, 7.3, 8.3, 9.1], "bonds_at_the_saddle": "C–H 1.69 Å", "log10_prefactor": 13.3}, {"step": "CH3CHO* → CH3CHO(g)", "times": "5", "rev-vdW-DF2": [0.87, 0.87, 9.1, 10.5, 11.5], "r²SCAN+rVV10": [1.16, 1.16, 6.0, 8.0, 9.4], "optB88-vdW": [0.9, 0.9, 8.8, 10.3, 11.4], "RPBE": [-0.13, 0.0, 13.0, 13.1, 13.1], "log10_prefactor": 18.2}]}]}, "competing_reactions": {"fastest_steps_of_each_reactant_and_ligand": {"Ni(EtCp)2*": [{"step": "Ni(EtCp)2* → Ni(cyclo[C(CHCH3)CHCHCHCH])(EtCp)* + H*", "values": "as above"}, {"step": "Ni(EtCp)2* + H* → Ni(EtCp)* + EtCpH*", "note": "Its top isn't a converged saddle, but is held where a learned potential's was.", "rev-vdW-DF2": [-1.13, 9.0, 9.7, 10.2], "r²SCAN+rVV10": [-1.09, 0.27, 10.2, 10.7, 11.0], "optB88-vdW": [-1.18, 0.39, 8.9, 9.6, 10.1], "RPBE": [-0.79, 0.63, 6.4, 7.5, 8.3], "log10_prefactor": 13.1}, {"step": "Ni(EtCp)2* → Ni(EtCp)* + (EtCp)*", "note": "Its top isn't a converged saddle, but is held where a learned potential's was.", "rev-vdW-DF2": [-1.78, 0.51, 7.3, 8.1, 8.7], "r²SCAN+rVV10": [-1.74, 0.47, 7.8, 8.5, 9.0], "optB88-vdW": [-1.75, 0.6, 6.3, 7.3, 8.0], "RPBE": [-1.42, 1.02, 1.9, 3.7, 4.9], "log10_prefactor": 12.6}, {"step": "Ni(EtCp)2* → Ni(EtCp)2(g)", "rev-vdW-DF2": [2.01, 2.01, -2.1, 1.6, 4.1], "r²SCAN+rVV10": [1.93, 1.93, -1.3, 2.2, 4.7], "optB88-vdW": [2.01, 2.01, -2.2, 1.5, 4.1], "RPBE": [-0.13, 0.0, 13.0, 13.1, 13.1], "log10_prefactor": 19.2}], "CH3CH2OH*": [{"step": "CH3CH2OH* → CH3CH2OH(g)", "rev-vdW-DF2": [0.65, 0.65, 9.9, 10.9, 11.6], "r²SCAN+rVV10": [0.83, 0.83, 8.0, 9.4, 10.3], "optB88-vdW": [0.73, 0.73, 9.1, 10.3, 11.1], "RPBE": [-0.07, 0.0, 13.0, 13.1, 13.1], "log10_prefactor": 16.7}, {"step": "CH3CH2OH* → CH3CHOH* + H*", "rev-vdW-DF2": [0.07, 0.77, 6.4, 7.5, 8.3], "r²SCAN+rVV10": [0.12, 0.95, 4.4, 5.9, 6.9], "optB88-vdW": [0.15, 0.87, 5.3, 6.6, 7.6], "RPBE": [0.88, 5.2, 6.5, 7.5], "bonds_at_the_saddle": "C–H 1.60 Å", "log10_prefactor": 14.3}, {"step": "CH3CH2OH* → CH3CH2O* + H*", "values": "as above"}], "(EtCp)*": [{"step": "(EtCp)* → cyclo[C(CHCH3)CHCHCHCH]* + H*", "values": "as above"}]}, "the_precursor_alone": {"about": "One dose and purge of the precursor on the clean face at 400 °C, in rev-vdW-DF2's simulation.", "gases_given_off_less_taken_up_per_nm2": {"H2(g)": 8.6, "Ni(EtCp)2(g)": -1.8}, "left_on_each_nm2": {"CCHCHCHC*": 4.9, "CCHCCHC*": 0.082}, "one_of_its_routes": "Ni(EtCp)2(g) → Ni(s) + 14/5 CCHCHCHC* + 24/5 H2(g)", "steps": [{"step": "Ni(EtCp)2(g) → Ni(EtCp)2*", "values": "as above"}, {"step": "Ni(EtCp)2* → Ni(cyclo[C(CHCH3)CHCHCHCH])(EtCp)* + H*", "values": "as above"}, {"step": "Ni(cyclo[C(CHCH3)CHCHCHCH])(EtCp)* → Ni(EtCp)* + cyclo[C(CHCH3)CHCHCHCH]*", "values": "as above"}, {"step": "Ni(EtCp)* → Ni* + (EtCp)*", "values": "as above"}, {"step": "(EtCp)* → cyclo[C(CHCH3)CHCHCHCH]* + H*", "values": "as above"}, {"step": "cyclo[C(CHCH3)CHCHCHCH]* → cyclo[C(CHCH2)CHCHCHCH]* + H*", "times": "2", "values": "as above"}, {"step": "cyclo[C(CHCH2)CHCHCHCH]* → cyclo[C(CHCH)CHCHCHCH]* + H*", "times": "2", "values": "as above"}, {"step": "cyclo[C(CHCH)CHCHCHCH]* → cyclo[C(CHC)CHCHCHCH]* + H*", "times": "2", "values": "as above"}, {"step": "cyclo[C(CHC)CHCHCHCH]* → CHCHCHCHCCHC*", "times": "2", "values": "as above"}, {"step": "CHCHCHCHCCHC* → CCHCHCHCCHC* + H*", "times": "2", "values": "as above"}, {"step": "CCHCHCHCCHC* → CCHCHCHC* + CHC*", "times": "2", "values": "as above"}, {"step": "CHC* → CH* + C*", "times": "2/5", "rev-vdW-DF2": [0.44, 1.3, -0.6, 1.7, 3.4], "r²SCAN+rVV10": [0.66, 1.51, -2.8, -0.1, 1.8], "optB88-vdW": [0.42, 1.31, -0.7, 1.6, 3.3], "RPBE": [0.5, 1.35, -1.1, 1.3, 3.1], "bonds_at_the_saddle": "C–C 1.96 Å", "log10_prefactor": 13.2}, {"step": "CH* → C* + H*", "times": "2/5", "rev-vdW-DF2": [0.43, 1.3, 0.7, 3.0, 4.5], "r²SCAN+rVV10": [0.42, 1.27, 1.0, 3.2, 4.7], "optB88-vdW": [0.48, 1.36, 0.1, 2.5, 4.1], "RPBE": [0.58, 1.43, -0.7, 1.8, 3.5], "bonds_at_the_saddle": "C–H 1.73 Å", "log10_prefactor": 14.4}, {"step": "CHC* + C* → CCHC*", "times": "4/5", "rev-vdW-DF2": [-0.23, 1.04, 2.1, 4.0, 5.4], "r²SCAN+rVV10": [-0.21, 0.98, 2.7, 4.5, 5.8], "optB88-vdW": [-0.25, 1.03, 2.1, 4.1, 5.4], "RPBE": [-0.34, 0.99, 2.5, 4.4, 5.7], "bonds_at_the_saddle": "C–C 2.03 Å", "log10_prefactor": 13.1}, {"step": "CCHC* + CHC* → CCHCCHC*", "times": "4/5", "rev-vdW-DF2": [-0.48, 0.99, 2.5, 4.4, 5.7], "r²SCAN+rVV10": [-0.52, 1.02, 2.3, 4.2, 5.5], "optB88-vdW": [-0.52, 0.96, 2.9, 4.7, 6.0], "RPBE": [-0.51, 1.02, 2.2, 4.1, 5.5], "bonds_at_the_saddle": "C–C 2.15 Å", "log10_prefactor": 13.1}, {"step": "CCHCCHC* + H* → CCHCHCHC*", "times": "4/5", "values": "as above"}, {"step": "2 H* → H2*, with no saddle by assumption", "times": "24/5", "note": "Many starts of H2* fell apart as they relaxed on the learned potential PET-MAD, so the simulation lets it split and rejoin with no saddle, beside any path that has one. DFT didn't test that.", "reaction_energy_eV": {"rev-vdW-DF2": 0.82, "r²SCAN+rVV10": 0.85, "optB88-vdW": 0.79, "RPBE": 0.76}}, {"step": "H2* → H2(g)", "times": "24/5", "rev-vdW-DF2": [0.26, 0.26, 11.8, 12.2, 12.4], "r²SCAN+rVV10": [0.35, 0.35, 10.9, 11.4, 11.7], "optB88-vdW": [0.2, 0.2, 12.5, 12.7, 12.9], "RPBE": [0.0, 0.0, 13.0, 13.1, 13.1], "log10_prefactor": 14.4}, {"step": "Ni* → Ni(s)", "values": "as above"}]}, "by_thermodynamics": {"about": "Each reactant's most favourable overall reaction by itself or with the film, whatever its rate, among the calculated solids and this network's gases, by rev-vdW-DF2's free energy at 300 °C.", "Ni(EtCp)2": {"reaction": "Ni(EtCp)2(g) → Ni(s) + 19/2 C(s) + 9/2 CH4(g)", "electronic energy, and free energy at 200, 300 and 400 °C with each gas at 1 bar, in eV": {"rev-vdW-DF2": [-5.77, -7.82, -8.19, -8.54], "r²SCAN+rVV10": [-5.61, -7.66, -8.03, -8.39], "optB88-vdW": [-5.9, -7.95, -8.33, -8.68], "RPBE": [-4.84, -6.89, -7.26, -7.62]}, "agreement": "The functionals agree on the sign at 300 °C, where they differ by up to 1.07 eV, or 13% of its mean size."}, "CH3CH2OH": {"reaction": "CH3CH2OH(g) → 1/2 CO2(g) + 3/2 CH4(g)", "electronic energy, and free energy at 200, 300 and 400 °C with each gas at 1 bar, in eV": {"rev-vdW-DF2": [-0.68, -1.36, -1.48, -1.6], "r²SCAN+rVV10": [-0.68, -1.36, -1.48, -1.6], "optB88-vdW": [-0.71, -1.4, -1.52, -1.63], "RPBE": [-0.92, -1.61, -1.72, -1.84]}, "agreement": "The functionals agree on the sign at 300 °C, where they differ by up to 0.24 eV, or 15% of its mean size."}}, "decomposition_in_the_gas": {"method": "Single points in Gaussian bases in our DFT code, on PBE0-D3(BJ) structures, for the single steps that a search with the learned potential OrbMol-v2 found likeliest. Saddles have transition-state theory's rates, and bonds that break without one a ceiling, from rejoining at every collision. The rates are for 10 Pa of the vapour in 100 Pa of N2, and are forward ones alone, so less is lost where the products rejoin. Surfaces, chains and routes of several steps aren't counted, and can be far faster. Against 5 measured rates of silanes' and aluminium alkyls' eliminations at high pressure, the rates were off by a mean factor of 18.1 in ωB97M-V, 19.8 in PBE0-D3(BJ) and 86.0 in r²SCAN-D4. As free-energy barriers, in ωB97M-V, 8 differences between them of over 0.2 eV (0.68 on average) were 29% off, and 100% had the right sign. So ωB97M-V missed our pass mark (tenfold, with differences under 50% off and 85% right in sign). No transition metal's rate was checked, nor the slowing at low pressure. These rates aren't in the simulation.", "Ni(EtCp)2": {"fastest_at_400_°C": "Ni(EtCp)2 → NiH(EtCp) + cyclo[C(CHCH3)CHCHCHCH]", "log10 of a ceiling on the calculated channels' forward rate per second at 200, 300 and 400 °C": {"ωB97M-V": [-12.8, -8.1, -4.6], "PBE0-D3(BJ)": [-11.4, -7.0, -3.7], "r²SCAN-D4": [-8.5, -4.0, -0.8], "ωB97M(2)": [-11.2, -6.0, -2.4]}}, "CH3CH2OH": {"fastest_at_400_°C": "CH3CH2OH → C2H4 + H2O", "log10 of the calculated channels' forward rate per second at 200, 300 and 400 °C": {"ωB97M-V": [-16.4, -11.2, -7.5], "PBE0-D3(BJ)": [-16.1, -10.9, -7.2], "r²SCAN-D4": [-14.7, -9.7, -6.2], "ωB97M(2)": [-16.9, -11.6, -7.8], "CCSD(T)": [-17.1, -11.8, -7.9]}}}}, "simulated_growth": {"about": "Simulated every 25 °C. Growth is the metal's atoms a nm² in the last cycle, and counts from 0.15. It's unlimited, as in chemical vapour deposition, if it's over 30 or if a dose of the precursor by itself still deposits over a quarter as much after 200 to 1,900 s of it, on the shared steps, which lack any traps or routes that this cycle's add. That deposit may then still be changing, by tenfold or more. What one reactant deposits otherwise is named at about that share, and etching is a net loss of the metal. Such rates assume an endless supply of gas. Self-limited growth needn't be saturated, since the cycle may clear the residues that stop a reactant by itself. A window is where growth is self-limited, the metal's share of the deposit is within 9 at.% of the film's, the precursor doesn't go on depositing with its residues, and no foreign solid is named. One is named only if it's favoured at the end of every dose (in unlimited growth, of the precursor's), among the elements and the incomplete set of compounds, nearly all binary, that were calculated. The face also has to hold over one atom a nm² of each of its foreign elements, even if only in whole ligands, so a solid may be favoured within a window too. Of several, the one that gains most for each of its atoms is named, though another may be more stable. Where the cycles swing, and no solid passes that test in all of them, one that passes it in over half of them is named. All four functionals put every checked deposition from a halide, a carbonyl or RuO4 too far uphill, by about half of its enthalpy's mean size, so a lack of growth, or etching, may be false even where they agree.", "doubt": "With no Hubbard U, rev-vdW-DF2 forms NiO from its elements with a static energy of -1.50 eV, 40% less in size than r²SCAN+rVV10's -2.51, so it may miss an oxide. The precursor's carbon has no sink in the model's main runs, so any that stays shuts the face, and limits the growth by assumption. A lack of deposition by the precursor alone, or a window's upper end, is therefore no sign that it's stable. In the other limit, if its carbon can also become graphite with no barrier, which may be too easy, the precursor alone first goes on depositing at 350 °C in rev-vdW-DF2. Only bare C atoms and chains become graphite, so any other fragments can jam the face, and delay that by over 100 K.", "rev-vdW-DF2": {"outcomes": {"50 to 650 °C": "no growth of Ni, with solid C favoured"}, "°C": [100, 150, 200, 250, 300, 350, 400], "Ni in a cycle": [0, 0, 0, 0, 0, 0, 0], "Ni from the precursor alone, with no sink for its carbon": [0, 0, 0, 0, 0, 0, 0], "Ni from the precursor alone, if its residues can form solids, and its carbon graphite, with no barrier": [0, 0, 0, 0, 0, 2.5, 3.4], "where_the_layer_swings_from_cycle_to_cycle_so_that_the_last_ones'_mean_is_given": "600 to 650 °C", "C left in broken ligands by its first dose": [21, 21, 20, 25, 25, 25, 25], "at_400_°C_where_the_cycles_give_no_growth": {"left_on_each_nm2": {"CCHCHCHC*": 4.8, "CCHCCHC*": 0.11}}}, "r²SCAN+rVV10": {"outcomes": {"50 to 650 °C": "no growth of Ni, with solid C favoured"}, "°C": [100, 150, 200, 250, 300, 350, 400], "Ni in a cycle": [0, 0, 0, 0, 0, 0, 0], "Ni from the precursor alone, with no sink for its carbon": [0, 0, 0, 0, 0, 0, 0], "Ni from the precursor alone, if its residues can form solids, and its carbon graphite, with no barrier": [0, 0, 0, 0, 0, 2.5, 4.6], "where_the_layer_swings_from_cycle_to_cycle_so_that_the_last_ones'_mean_is_given": "625 °C", "C left in broken ligands by its first dose": [21, 21, 21, 25, 25, 25, 24], "at_400_°C_where_the_cycles_give_no_growth": {"left_on_each_nm2": {"CCHCHCHC*": 4.5, "CCHCCHC*": 0.26, "CCHC(CHC)CHC*": 0.11}}}, "optB88-vdW": {"outcomes": {"50 to 600 °C": "no growth of Ni, with solid C favoured", "625 to 650 °C": "self-limited growth, with solid C favoured"}, "°C": [100, 150, 200, 250, 300, 350, 400], "Ni in a cycle": [0, 0, 0, 0, 0, 0, 0], "Ni from the precursor alone, with no sink for its carbon": [0, 0, 0, 0, 0, 0, 0], "Ni from the precursor alone, if its residues can form solids, and its carbon graphite, with no barrier": [0, 0, 0, 0, 0, 2.5, 2.8], "where_the_layer_swings_from_cycle_to_cycle_so_that_the_last_ones'_mean_is_given": "600 to 650 °C", "C left in broken ligands by its first dose": [21, 20, 19, 25, 25, 25, 25], "at_400_°C_where_the_cycles_give_no_growth": {"left_on_each_nm2": {"CCHCHCHC*": 4.9, "CCHCCHC*": 0.057}}}, "RPBE": {"outcomes": {"50 to 650 °C": "no growth of Ni"}, "°C": [100, 150, 200, 250, 300, 350, 400], "Ni in a cycle": [0, 0, 0, 0, 0, 0, 0], "Ni from the precursor alone, with no sink for its carbon": [0, 0, 0, 0, 0, 0, 0], "Ni from the precursor alone, if its residues can form solids, and its carbon graphite, with no barrier": [0, 0, 0, 0, 0, 0, 0], "C left in broken ligands by its first dose": [0, 0, 0, 0, 0, 0, 0], "at_400_°C_where_the_cycles_give_no_growth": {"left_on_each_nm2": {}, "most_limiting_step": "Ni(EtCp)2* → Ni(cyclo[C(CHCH3)CHCHCHCH])(EtCp)* + H*, in the dose and purge of Ni(EtCp)2. Its barrier on the bare face is 0.79 eV. Made ten times faster both ways, it raises the growth a few cycles later from 1.4e-07 to 1.5e-06, the most of 22 tried that pile up no residue. Over the last 20 of 200 more cycles the mean growth is 1.5e-06 with that haste, and 1.4e-07 without."}}, "rev-vdW-DF2, if every adsorbate crowds every other": {"50 to 650 °C": "no growth of Ni, with solid C favoured"}}, "one_simulated_cycle": {"about": "Cycle 100 of rev-vdW-DF2's simulation at 400 °C, on each nm². Only the largest amounts are given.", "doses": [{"dose": "Ni(EtCp)2", "gases_given_off_less_taken_up": {}, "left_after_its_purge": {"CCHCHCHC*": 4.8, "CCHCCHC*": 0.11}}, {"dose": "CH3CH2OH", "gases_given_off_less_taken_up": {}, "left_after_its_purge": {"CCHCHCHC*": 4.8, "CCHCCHC*": 0.11}}]}, "simulated_window_up_to_400_°C": {"rev-vdW-DF2": "none", "r²SCAN+rVV10": "none", "optB88-vdW": "none", "RPBE": "none", "agreement": "No functional has one.", "rev-vdW-DF2, if every adsorbate crowds every other": "none"}}